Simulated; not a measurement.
{"formula": "MgCdO2", "space_group": "R-3m", "property": "point defect", "of": {"defect": "Li on Cd's site"}, "method": {"name": "r²SCAN supercell at one k-point, searched from several starting structures in PBEsol, relaxed in VASP, given its energies by single points in our DFT code, corrected for its size, and set against HSE06's band edges", "program": "VASP 6.6.1 for the supercells' structures, with our DFT code for their energies, our DFT code for the band edges and the permittivity, and pydefect 0.10.1 for the correction", "known_error": "Twenty-four acceptors' levels were 0.26 eV from measured ones on average, and mostly too deep, and localised holes were up to 0.8 eV too deep; formation energies were 0.5 eV off for Schottky and Frenkel pairs, nearly all in halides, and a like calculation of neutral oxygen vacancies was 0.8 eV off. All those tests but the oxygen vacancies' had VASP's energies for the supercells, and not our DFT code's. The cells weren't relaxed again in our DFT code, which would usually change the energies only slightly."}, "notes": ["Charges from +3 to −1 were calculated, in a supercell of 72 atoms whose images lie 9.5 Å apart. There, at one mean-value k-point, away from Γ, VASP relaxed 14 defect structures with PBEsol, and then, with r²SCAN, the best at each charge that the defect held. A relaxation stops, often at its first step in the second functional, once it is predicted to gain under 4 meV more in the first or 8 meV in the second, and that gain is counted. One that runs out of steps may have up to 50 meV left. The size correction (after Kumagai and Oba) uses a static permittivity of 13.5 to 14.9 by axis.", "The remaining notes are on the crystal's structure and ground state.", "The gap of an oxide of Zn, Cd, In or tetravalent Sn in r²SCAN is often half the real one."], "caution": "Some of these results are doubtful; see the notes after them.", "values": {"host_band_gap_eV": 2.93, "stable_charges": null, "transition_levels": [{"charges": "+1/0", "above_valence_band_eV": null, "below_conduction_band_eV": null}, {"charges": "0/-1", "above_valence_band_eV": null, "below_conduction_band_eV": null}], "formation_energy_with_fermi_level_at_valence_band_top_eV": {"+1": null, "0": 1.39, "-1": 2.0}, "formation_energy_with_fermi_level_in_mid_gap_eV": 0.54, "growth_for_these_energies": {"favours_the_defect": "most", "chemical_potentials_from_elements_at_0_K_eV": {"Li": -2.43, "Cd": -1.41}, "in_equilibrium_with": ["the phases into which the crystal would decompose, in its place", "O₂ gas at 1000 K and 1 bar", "solid CdO from the Materials Project", "solid Li₂CdO₂ from OQMD"]}, "unpaired_electrons": {"+1": null, "0": 1, "-1": 0}}, "structure": {"cell": {"a": 3.139, "c": 15.717}, "sites": [["Mg", "3a", 0, 0, 0], ["Cd", "3b", 0, 0, 0.5], ["O", "6c", 0, 0, 0.2604]], "relaxed_in": "r²SCAN", "starting_structure": "a calculated one from the Open Quantum Materials Database"}, "ground_state": {"method": "r²SCAN", "program": "our DFT code", "energy_above_hull_meV_per_atom": 59, "magnetic_order": "none"}, "notes_on_the_results": {"notes": ["Aligned by the mean electrostatic potential, HSE06's valence-band top lies 0.76 eV below r²SCAN's, and its conduction-band bottom 0.13 eV above r²SCAN's, whose gap is 2.04 eV with the supercell's settings. Unless it is said below, a deep level stays put while those edges move, so its depth changes by that edge's shift.", "The formation energies and levels are from single points in our DFT code with r²SCAN, at the same k-point, on the structures that VASP relaxed: the perfect cell's and the defect's at charges of +1 and −1, and also as the trapped hole distorts it. The elements' energies are our DFT code's too, as the chemical potentials are. The structures, the spins, the orbitals that decide which states count and the relaxation that follows a capture are VASP's. So are r²SCAN's own gap and band edges above.", "The level (+1/0) isn't settled, since if the localised hole comes out too deep, it comes out too near the valence band. At the level (0/−1) the hole is localised on and around one O (one with 2 Cd, 1 Li and 3 Mg neighbours). Its energy is taken from the orbital that it empties, in the distorted cell with that orbital filled, since r²SCAN would spread it out, and moves with the valence-band top from r²SCAN to HSE06. In our tests holes that spread this far over their neighbours came out 0.2 to 0.3 eV too deep in a cell of the usual size.", "At a charge of −1, it has 6 O at 2.28 to 2.38 Å, where Cd had 6 O at 2.34 Å. At a charge of +1, it has 5 O at 2.03 to 2.09 Å, where Cd had 6 O at 2.34 Å (of which 1 O is now 2.80 Å away), and lies 0.4 Å off the site, and 2 O atoms have moved 0.8 Å towards the defect's site, and two O have formed a bond of 1.57 Å. At a charge of 0 the defect has the localised hole. 25% of its orbital is on one O, with 35% in all on three more O and 13% on one Cd, up to 4.5 Å away. The first O's 3 bonds to Mg, of 2.11 to 2.14 Å, lengthen by between 0.02 and 0.16 Å, its bond to Li, of 2.28 Å, lengthens by 0.11 Å, and its 2 bonds to Cd, of 2.30 Å, change by between −0.08 and +0.04 Å.", "These energies put the crystal 59 meV per atom above its competing phases of other formulas, so it is taken as level with them, which narrows the chemical potentials' range or fixes them.", "The following capture's numbers are only for information, and aren't settled, since the carrier is loosely trapped, and in GaN such a one's emission came out 0.8 eV too low. At a charge of 0 the defect can capture an electron from the conduction-band bottom, which frees 2.32 eV. The atoms then move, by 1.2 amu^½ Å in mass-weighted distance, and give 0.59 eV to phonons, so the emission peaks at 1.73 eV. Of that relaxation, 0.31 eV is the correction for the cell's size, mostly for the ions' polarisation beyond it. The motion and its forces are only those within the cell. By the forces that set off that motion, the phonons' mean energy is 56 meV, and so the Huang–Rhys factor is 10. That makes the band 0.43 eV wide at half its height in the cold, and 0.48 eV at 300 K. The two states' parabolas cross 1.3 eV up, which is the classical barrier to capture without light. Any error in HSE06's gap passes into these energies.", "Whether the perfect crystal traps a hole as deeply isn't known.", "O₂ is taken as no richer than at 1000 K and 1 bar, and all else is at 0 K. With the Fermi level less than 0.93 eV below the conduction-band bottom its energy is below zero, so it would form until it had pushed the Fermi level back. No growth is in equilibrium with so unstable a crystal. Its own atoms' chemical potentials are on average 0.06 eV higher than those that are used, and one element's may be many times that, which would shift the formation energies, but not the levels.", "The charge 0 is stable by only 0.16 eV, which is within this method's error, so it may not be stable at all. This Li has no valence electron left to give once the defect's charge is −1, so at +1 the further holes are on the host's atoms. Only the nearest neighbours are listed, so longer bonds may be left out. HSE06 often makes so wide a gap too narrow, by a few tenths of an eV or, in the widest, by over 2 eV, so levels may lie further from one edge or both than is given, and one just inside the true gap may be missed. The edges' error also passes into the formation energies of charged states, and of those with a shallow or localised carrier.", "With two or more holes, this defect may have a lower structure than the search found, since two O atoms can then bond, and not every pair was tried. So the values that this is likeliest to change aren't given, and the others are for the structures that were found."]}, "run_times": {"this_property": ["Our DFT code, r²SCAN single point, 5 runs: from 2 s (4 atoms, 256 k-points) to 29 s (72 atoms, 1 k-point) on 4 vCPUs (Intel Xeon), summing to 1.7 min.", "Our DFT code, HSE06 single point with band energies (4 atoms, 256 k-points, bands at 2 k-points): 16 s on 16 vCPUs (AMD EPYC).", "Our DFT code, r²SCAN single point with band energies (4 atoms, 500 k-points, bands at 4 k-points): 9 s on 4 vCPUs (Intel Xeon Platinum 8124M).", "Our DFT code, r²SCAN DFPT Γ-point phonons, permittivity and Born charges with their ground state (4 atoms, 432 k-points, further k-points of its own for the field's response): 20 s on 4 vCPUs (Intel Xeon 6975P-C).", "pydefect, finite-size charge corrections, 20 runs: 2 to 4 s each on 4 vCPUs, summing to 51 s.", "Our DFT code, r²SCAN single point with band energies (4 atoms, 500 k-points, bands at 28 k-points): 5 s on 4 vCPUs (Intel Xeon).", "Its runs, timed or not, include those on the perfect crystal, and any on an element, but not those behind its hull of competing phases."]}}